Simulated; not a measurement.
{"formula": "Cu2HgSiSe2S2", "space_group": "Fmm2", "property": "surface energy and band edges", "of": {"face": "(1 1 1)", "terminations": ["Hg, with S at 0.74 Å beneath it as cut", "Se, with Cu at 0.43 Å beneath it as cut"]}, "method": {"name": "r²SCAN on a slab", "program": "dft"}, "notes": ["The cut breaks 3.0 Cu–S (2.29 Å), 3.0 Cu–Se (2.43 Å), 3.0 Hg–S (2.65 Å) and 3.0 Hg–Se (2.63 Å) bonds per nm², for the two new faces together.", "The slab's two sides differ, so its energy and stress are their means, and any pair of numbers is in the order of the terminations.", "The slab is bare and stoichiometric. A learned potential (PET-OMat) chose its cut.", "The values leave out spin–orbit coupling.", "The remaining notes are on the crystal's structure and ground state.", "r²SCAN puts Cu's and Ag's filled d levels too high, so such a compound's gap is typically 0.6 to 1.1 eV too narrow, and can close."], "caution": "Some of these results are doubtful; see the notes after them.", "structure": {"cell": {"a": 7.92, "b": 7.962, "c": 10.574}, "sites": [["Cu", "8b", 0.25, 0.25, 0], ["Hg", "4a", 0, 0, 0.2376], ["Si", "4a", 0, 0, 0.7272], ["Se", "8c", 0, 0.2195, 0.8681], ["S", "8d", 0.2167, 0, 0.6043]], "relaxed_in": "r²SCAN", "starting_structure": "a calculated one from the Open Quantum Materials Database", "slab": {"atoms": 40, "thickness_A": 24.8, "surface_cell": {"a": 5.62, "b": 6.61, "gamma": 115.0}}}, "values": {"mean_surface_energy_J_per_m2": null, "ionisation_energy_eV": null, "electron_affinity_eV": null}, "ground_state": {"method": "r²SCAN", "program": "dft", "energy_above_hull_meV_per_atom": 23, "magnetic_order": "none"}, "notes_on_the_results": {"notes": ["As cut, the slab has an electric field inside, from a polar cut or from charge that passes between its sides, and it wasn't relaxed. Another termination of this face needn't have one. Such a field tilts a slab's levels, and makes its energy depend on its thickness. So its figures are unreliable, and none is given as a value."], "on_the_method": {"known_error": "None applies, since it gives no value."}}, "run_times": {"this_property": ["The learned potential PET-OMat, first guess at the structure, which DFT may not use (8 atoms): 13 s on 4 vCPUs (AMD EPYC).", "The learned potential PET-OMat, screening and relaxations of candidate slabs, 4 runs (at most 128 atoms): from 68 s (1 face) to 6.9 min (13 faces) on 16 vCPUs, summing to 11 min.", "r²SCAN single point, 26 runs: from 26 s (32 atoms, 25 k-points, cell with vacuum) to 10 min (80 atoms, 54 k-points, cell with vacuum) on 16 vCPUs (AMD EPYC), summing to 69 min.", "r²SCAN single point, 7 runs: from 33 s (8 atoms, 175 k-points) to 87 s (16 atoms, 132 k-points) on 4 vCPUs (AMD EPYC), summing to 6.3 min.", "r²SCAN relaxation in a fixed cell, 6 runs (cell with vacuum): from 44 s (32 atoms, 12 k-points, 5 steps) to 6.7 min (96 atoms, 8 k-points, 9 steps) on 16 vCPUs (AMD EPYC), summing to 20 min.", "r²SCAN single point with band energies, 3 runs (cell with vacuum): from 1.9 min (48 atoms, 20 k-points, bands at 16 k-points) to 8.2 min (80 atoms, 15 k-points, bands at 17 k-points) on 16 vCPUs (AMD EPYC), summing to 16 min.", "r²SCAN single point with band energies (8 atoms, 5×5×5 k-mesh, bands at 1 k-point): 21 s on 4 vCPUs (AMD EPYC).", "HSE06 single point with band energies (8 atoms, 5×5×5 k-mesh, bands at 2 k-points): 48 s on 16 vCPUs (AMD EPYC).", "HSE06 single point, 3 runs (cell with vacuum): from 16 min (32 atoms, 9 k-points) to 1.8 h (48 atoms, 6 k-points) on 16 vCPUs (AMD EPYC), summing to 3.3 h.", "Together these used 85 vCPU-hours.", "These runs were for 7 cuts of its faces together."]}}